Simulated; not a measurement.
{"formula": "CsPO2F2", "space_group": "Pnma", "property": "Seebeck coefficient against doping and temperature", "of": {"carriers": "electrons"}, "method": {"name": "Boltzmann equation at a constant relaxation time, on r²SCAN's bands with spin–orbit coupling", "program": "The DFT code and BoltzTraP2 26.3.1", "known_error": "In our only tests with gaps over 1 eV in r²SCAN, on three oxides and TiCoSb, whose gaps reach 2.2 eV, it fell short of all 14 measured coefficients, typically by a third. Our checks add no k-points between the lines that a note describes, so a value can occasionally be off by several times what they show, above all where many bands cross near an edge, as in a supercell."}, "notes": ["Each mass is that of one parabolic band with as many electrons and the same conductivity or Seebeck coefficient.", "The values without an axis are for grains of all orientations side by side.", "While one sign of carrier conducts, the coefficient depends on how the relaxation time changes with energy, and not on its length. The second set of values has scattering in proportion to the density of states, which in doped crystals missed measurements by more, nearly always falling short, and sometimes had the wrong sign.", "The highest power factor is sought among the dopings of 10¹⁷ to 10²¹ per cm³ that give the coefficient the carriers' own sign, and leave the Fermi level within 0.5 eV of the gap.", "Doping only moves the Fermi level in the static crystal's bands, which is crude at 10²¹ per cm³. Phonon drag and polarons are left out, and whether the crystal can be so doped or so heated isn't calculated.", "The remaining notes are on the crystal's structure and ground state.", "The gap in r²SCAN is typically 20 to 30% too narrow, by our tests."], "values": {"net_doping_per_cm3": [1e+18, 1e+19, 1e+20, 1e+21], "seebeck_coefficient_microvolt_per_K": {"300 K": [-410, -218, -71, null], "600 K": [-500, -304, -128, null], "900 K": [-553, -356, -171, null]}, "seebeck_coefficient_with_scattering_by_density_of_states_microvolt_per_K": {"300 K": [-365, -178, null, null], "600 K": [-453, -259, -92, null], "900 K": [-504, -308, -128, null]}, "seebeck_coefficient_by_axis_microvolt_per_K": {"a": {"300 K": [-410, null, null, null], "600 K": [null, null, -128, null], "900 K": [-553, -356, -171, null]}, "b": {"300 K": [null, null, null, null], "600 K": [null, null, -128, null], "900 K": [null, null, -170, null]}, "c": {"300 K": [-410, -218, -72, null], "600 K": [-500, -304, -128, null], "900 K": [-553, -356, -170, null]}}, "conductivity_over_relaxation_time_1e18_per_ohm_m_s": {"300 K": [null, null, 5.2, null], "600 K": [null, 0.52, 5.1, null], "900 K": [0.051, 0.51, 5.0, null]}, "conductivity_over_relaxation_time_by_axis_1e18_per_ohm_m_s": {"a": {"300 K": [0.056, null, 5.4, null], "600 K": [null, null, 5.3, null], "900 K": [0.053, 0.53, 5.2, null]}, "b": {"300 K": [null, null, null, null], "600 K": [null, null, 4.8, null], "900 K": [null, null, 4.7, null]}, "c": {"300 K": [0.054, 0.53, 5.2, null], "600 K": [0.052, 0.52, 5.1, null], "900 K": [0.051, 0.51, 5.0, null]}}, "fermi_level_above_the_conduction_band_bottom_eV": {"300 K": [-0.06, 0.01, 0.14, null], "600 K": [-0.17, -0.05, 0.13, null], "900 K": [-0.3, -0.12, 0.1, null]}, "conductivity_mass_in_electron_masses": {"300 K": [null, null, 0.55, null], "600 K": [null, 0.54, 0.55, null], "900 K": [0.55, 0.55, 0.57, null]}, "seebeck_mass_in_electron_masses": {"300 K": [0.52, 0.52, 0.53, null], "600 K": [0.52, 0.52, 0.53, null], "900 K": [0.53, 0.53, 0.53, null]}, "highest_power_factor_over_relaxation_time_1e10_W_per_m_K2_s": {"300 K": null, "600 K": null, "900 K": 15}, "doping_at_that_power_factor_per_cm3": {"300 K": null, "600 K": null, "900 K": 2e+20}, "seebeck_coefficient_at_that_power_factor_microvolt_per_K": {"300 K": null, "600 K": null, "900 K": -134}, "gap_of_these_bands_eV": 6.16}, "structure": {"cell": {"a": 8.315, "b": 6.882, "c": 8.019}, "sites": [["Cs", "4c", 0.1328, 0.25, 0.1432], ["P", "4c", 0.1197, 0.25, 0.6814], ["O", "8d", 0.1188, 0.0619, 0.7699], ["F", "4c", 0.2643, 0.25, 0.5535], ["F", "4c", 0.4811, 0.25, 0.9528]], "relaxed_in": "r²SCAN", "starting_structure": "a measured one from the Crystallography Open Database"}, "ground_state": {"method": "r²SCAN", "program": "dft", "energy_above_hull_meV_per_atom": 0, "magnetic_order": "none"}, "notes_on_the_results": {"notes": ["The bands have a gap of 6.16 eV, against a gap of 6.16 eV without spin–orbit coupling.", "Within 0.3 eV of their bottom, the conduction bands have minima at Γ (one valley).", "The sums count the calculated bands' states within 1.2 eV of the band edges, with BoltzTraP2's limit on the Fermi function's argument (fd._FD_XMAX) set to 60. For the second set, our script finds the mean squared velocity at each energy in bins of 0.005 meV, on up to eight randomly shifted k-meshes.", "BoltzTraP2 interpolated the bands from 253 k-points that symmetry leaves distinct, and misses further points near the edges by about 1 meV. The crystal's lattice planes lie up to 8.3 Å apart, so each k-point near a band edge was put on a line of 12 across the zone, at right angles to those planes. As a check, the sums were repeated with lines of half as many, and with a Fourier series that is smoother from one line to the next, each time with other random shifts. That changes the given tables of Seebeck coefficients and conductivities by 5% or less, with a coefficient's size taken as at least 86 μV/K and at most 500. Any that it changes by over 5%, or doesn't give, is null, as is an axis's coefficient wherever its conductivity is. So is any mass or power factor that rests on one, or itself changes by over 10%, or whose best doping isn't settled.", "A Seebeck coefficient is also null where the Fermi level would lie over 0.5 eV beyond the gap, which wasn't calculated."]}, "run_times": {"this_property": ["r²SCAN+SOC single point with band energies, 3 runs (24 atoms, 24 k-points): from 33 s (bands at 26 k-points) to 67 s (bands at 61 k-points) on 16 vCPUs (AMD EPYC), summing to 2.2 min.", "r²SCAN+SOC single point with band energies (24 atoms, 24 k-points, bands at 183 k-points): 5.4 min on 16 vCPUs (Intel Xeon).", "BoltzTraP2, band interpolation and Boltzmann transport, 3 runs (24 atoms, 12 bands): from 16 s (179 irreducible k-points) to 18 s (253 irreducible k-points) on 4 vCPUs (Intel Xeon), summing to 52 s.", "BoltzTraP2, band interpolation and search for valleys (24 atoms, 12 bands, 76 irreducible k-points): 2 s on 4 vCPUs (Intel Xeon).", "Together these used 2.1 vCPU-hours."]}}